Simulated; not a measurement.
{"material": "amorphous SiO₂/largely crystalline HfO₂ with an oxide layer of 50% Na and 50% Nb", "family": "dipole layers between amorphous silica and largely crystalline hafnia", "design": {"dopant": "Na", "codopant": "Nb", "share": 50}, "added_cations_1e14_per_cm2": {"Na": 3.63, "Nb": 3.63}, "method": "Learned potentials made this structure. NEP89 quenched the two films, and PET-MAD relaxed them, and then, with every mass set to 25 u, melted the middle of the stack at 5000 K, held it at 3200 K for 4.5 ps, cooled it to 1400 K in 9 ps and then to 100 K, and relaxed it. r²SCAN at 500 eV (PAW, Γ point, dipole correction) then relaxed it for up to 12 steps, towards 0.12 eV/Å. Atoms tagged 0 stayed where the potentials put them, and those tagged 2 moved as one body. The undoped stacks' and crystalline oxides' values were calculated beforehand in the DFT code, with the same PAW files. A threshold shift is the vacuum step of a blank, which is the same stack with a layer of HfO₂, less this stack's.", "check_against_measurements": "This method missed its check: for six elements, differences between mean shifts were 0.32 V off, where 0.25 was allowed and predicting no change gives 0.44. That supports a large change's direction, and not its size. The other quantities are unchecked. No measured shift was compared for Na. No measured shift was compared for Nb.", "limits": "There is no silicon channel, gate metal or fixed charge, and the layer was put at the interface by hand. The potentials have no explicit long-range electrostatics. PET-MAD's energies favour large dipoles more than r²SCAN's do, so it probably exaggerates differences between layers. The slab's free faces can set its gap. The melt's height is fixed by an assumed volume for each oxide, which the added thickness mostly repeats.", "note": "This is one small glass. Its step scatters from glass to glass by 0.6 to 1.2 V, depending on the layer, so only the mean of many is a prediction. A state's shares are as the DFT code divides it among the atoms, and another division would give other shares.", "zero_of_the_shifts": "The blank only adds HfO₂ to HfO₂, which should shift nothing, yet its vacuum step lies 0.26 ± 0.05 V from that of the stack with no layer, for an unknown cause. So the zero of these shifts is unsure by about that much, and those from the blank were mostly more negative than the measured ones.", "threshold_shift_of_all_cells_V": {"mean": -1.181, "standard_error": 0.086, "cells": 126, "mean_from_the_stack_with_no_layer": -0.92}, "r2SCAN": {"vacuum_step_hafnia_less_silica_eV": 0.209, "slab_gap_eV": 3.698, "highest_filled_state_shares": {"Si": 0.0, "O": 0.96, "Hf": 0.04, "Nb": 0.0, "Na": 0.0}, "lowest_empty_state_shares": {"Si": 0.0, "O": 0.38, "Hf": 0.05, "Nb": 0.56, "Na": 0.01}, "threshold_shift_V": -1.605, "largest_force_left_eV_per_angstrom": 0.118, "dopants": {"Na": {"effective_coordination_number": 4.34, "oxygen_bond_angstrom": 2.401, "share_of_its_oxygens_on_Si": 0.18, "share_of_its_oxygens_on_Hf": 0.53}, "Nb": {"effective_coordination_number": 4.75, "oxygen_bond_angstrom": 1.927, "share_of_its_oxygens_on_Si": 0.06, "share_of_its_oxygens_on_Hf": 0.67}}, "Si_O_Si_bridges": 47, "oxygens_on_one_Si": 2, "O_O_bonds": 0}, "structure_from_the_learned_potentials": {"cell_angstrom": [10.5, 10.5, 29.0], "elements": "Si O O Si O O O O O O O O O O Si O O O O Si O Si O Si O O O Si O O Si O Si Si O O O O O Si O O Si Si Si Si Si O O O O O O Si Si O O O Si Si Si Si O O O O O O Si Si O O O O Hf O O Hf Hf O O Hf O O O O O Hf Hf O O Hf Hf O O Hf O O O O O Hf O O O Hf Hf Hf O O Hf O O O Hf O O O O O O O O Hf O Hf Hf Hf Hf O O O O O O O O Hf Hf Hf Hf O O O Nb O O Nb Na O O O O Nb Na O O O Nb O Na O O Na", "tags": "10011111001101001000000010101101100110010001010000011001001111001111100122122122222111111222112121112121222112121222112211221121211122121222111111111111111111111111", "positions_angstrom": [[5.487, 5.404, 9.983], [6.033, 1.217, 6.343], [3.886, 8.082, 8.659], [3.311, 4.421, 11.972], [1.401, 1.226, 12.012], [0.541, 6.702, 11.872], [10.376, 0.345, 9.843], [6.892, 4.697, 10.493], [4.447, 2.524, 8.069], [1.002, 2.716, 5.306], [3.478, 2.887, 12.483], [6.664, 0.33, 12.438], [8.086, 0.843, 8.029], [1.384, 7.889, 9.722], [3.244, 1.565, 8.599], [6.092, 9.52, 7.875], [1.702, 4.461, 11.61], [9.304, 9.105, 8.078], [6.905, 5.936, 6.071], [1.547, 9.244, 5.91], [5.449, 5.414, 8.322], [9.769, 4.477, 8.539], [0.288, 3.91, 7.438], [2.596, 6.413, 6.033], [8.373, 1.774, 15.244], [10.462, 9.365, 5.631], [7.96, 10.288, 10.291], [6.982, 0.121, 7.045], [3.824, 5.358, 13.173], [4.184, 4.635, 10.596], [2.14, 1.703, 5.921], [0.94, 8.449, 17.935], [4.696, 8.121, 11.441], [4.805, 9.402, 8.846], [7.857, 9.764, 5.977], [8.905, 3.382, 9.35], [3.086, 7.838, 11.635], [8.753, 5.523, 7.848], [1.642, 5.239, 5.435], [2.998, 1.53, 11.78], [5.622, 3.816, 6.17], [9.032, 7.354, 6.014], [8.516, 5.862, 6.284], [7.917, 0.752, 11.594], [4.952, 2.414, 6.519], [0.26, 0.22, 11.452], [9.152, 8.893, 6.442], [4.192, 6.049, 6.013], [2.104, 0.169, 5.369], [2.278, 7.878, 5.328], [9.487, 4.816, 5.423], [3.02, 1.767, 10.172], [0.768, 9.241, 11.87], [5.515, 5.344, 6.686], [2.284, 7.912, 8.41], [5.084, 9.363, 10.434], [2.138, 6.531, 7.588], [2.01, 1.713, 7.557], [8.995, 10.399, 9.028], [1.497, 7.906, 11.321], [0.33, 5.215, 11.231], [8.194, 3.779, 10.753], [3.814, 0.082, 8.437], [1.738, 9.137, 7.513], [0.16, 5.284, 9.633], [9.402, 4.468, 11.707], [5.459, 6.846, 10.767], [3.948, 0.407, 12.46], [5.316, 10.312, 13.169], [0.465, 4.179, 5.848], [3.65, 2.209, 5.571], [5.216, 8.688, 12.883], [7.186, 10.092, 23.628], [1.938, 3.081, 23.645], [7.426, 8.412, 19.576], [1.938, 10.086, 23.633], [4.381, 6.578, 23.694], [2.155, 8.326, 19.63], [5.81, 3.081, 22.154], [9.625, 3.085, 23.691], [7.185, 3.088, 23.621], [0.565, 10.086, 22.161], [9.627, 6.588, 23.685], [1.205, 0.963, 18.13], [3.233, 10.095, 19.737], [6.097, 2.986, 19.978], [3.278, 3.579, 19.053], [4.819, 3.249, 17.665], [1.854, 4.853, 19.551], [1.938, 6.588, 23.644], [4.381, 3.076, 23.689], [0.567, 3.087, 22.17], [4.833, 6.702, 18.33], [3.71, 3.765, 16.129], [9.95, 4.836, 21.876], [4.645, 9.98, 18.238], [1.974, 8.334, 21.681], [0.687, 6.68, 19.995], [4.088, 1.454, 18.242], [8.898, 8.5, 18.09], [7.222, 8.335, 21.676], [9.91, 6.756, 18.277], [9.949, 8.337, 21.87], [3.234, 6.418, 19.588], [1.977, 4.838, 21.688], [8.48, 8.336, 23.258], [3.23, 1.328, 23.266], [7.306, 1.278, 19.43], [6.028, 6.663, 20.062], [7.224, 4.844, 21.672], [2.389, 1.579, 19.524], [4.381, 10.078, 23.692], [8.481, 6.58, 19.719], [9.627, 10.086, 23.684], [8.477, 1.336, 23.255], [7.221, 1.337, 21.67], [0.682, 9.84, 20.099], [0.046, 3.122, 16.76], [9.949, 1.339, 21.871], [4.694, 1.329, 21.87], [6.674, 2.829, 16.889], [9.962, 6.752, 16.137], [4.699, 4.832, 21.879], [3.23, 8.328, 23.267], [8.443, 3.013, 19.081], [7.392, 4.777, 19.523], [8.477, 4.836, 23.258], [10.114, 10.181, 18.43], [5.811, 10.082, 22.159], [0.961, 3.088, 20.078], [8.783, 1.075, 17.62], [6.031, 8.305, 18.08], [1.974, 1.341, 21.682], [4.698, 8.33, 21.876], [0.862, 9.889, 15.643], [7.187, 6.587, 23.637], [7.794, 2.378, 11.448], [0.568, 6.587, 22.167], [5.816, 6.582, 22.164], [3.233, 4.829, 23.272], [3.386, 5.526, 15.123], [8.566, 10.241, 19.834], [5.981, 10.098, 20.016], [0.98, 5.367, 17.755], [0.054, 4.965, 15.96], [1.425, 4.832, 14.753], [2.45, 7.386, 15.241], [2.19, 8.878, 16.322], [7.227, 5.962, 16.045], [6.417, 0.383, 17.663], [8.675, 5.026, 17.742], [3.451, 8.257, 17.987], [3.562, 10.126, 16.377], [8.659, 2.988, 17.006], [9.37, 2.829, 13.59], [8.898, 4.333, 15.273], [9.398, 0.572, 12.3], [5.587, 0.311, 14.676], [7.176, 0.483, 15.854], [5.87, 4.941, 18.207], [1.985, 1.714, 16.145], [7.93, 9.455, 15.462], [4.763, 6.306, 16.311], [9.814, 8.581, 14.731]]}, "structure_after_r2SCAN": {"cell_angstrom": [10.5, 10.5, 29.0], "elements": "Si O O Si O O O O O O O O O O Si O O O O Si O Si O Si O O O Si O O Si O Si Si O O O O O Si O O Si Si Si Si Si O O O O O O Si Si O O O Si Si Si Si O O O O O O Si Si O O O O Hf O O Hf Hf O O Hf O O O O O Hf Hf O O Hf Hf O O Hf O O O O O Hf O O O Hf Hf Hf O O Hf O O O Hf O O O O O O O O Hf O Hf Hf Hf Hf O O O O O O O O Hf Hf Hf Hf O O O Nb O O Nb Na O O O O Nb Na O O O Nb O Na O O Na", "tags": "10011111001101001000000010101101100110010001010000011001001111001111100122122122222111111222112121112121222112121222112211221121211122121222111111111111111111111111", "positions_angstrom": [[5.481, 5.333, 9.982], [6.033, 1.217, 6.343], [3.886, 8.082, 8.659], [3.242, 4.304, 11.881], [1.262, 1.206, 12.015], [0.562, 6.615, 11.858], [10.298, 0.323, 9.879], [6.883, 4.623, 10.47], [4.447, 2.524, 8.069], [1.002, 2.716, 5.306], [3.426, 2.785, 12.436], [6.515, 0.305, 12.41], [8.086, 0.843, 8.029], [1.36, 7.877, 9.701], [3.244, 1.565, 8.599], [6.092, 9.52, 7.875], [1.663, 4.315, 11.443], [9.304, 9.105, 8.078], [6.905, 5.936, 6.071], [1.547, 9.244, 5.91], [5.449, 5.414, 8.322], [9.769, 4.477, 8.539], [0.288, 3.91, 7.438], [2.596, 6.413, 6.033], [7.889, 1.706, 15.055], [10.462, 9.365, 5.631], [7.876, 10.213, 10.268], [6.982, 0.121, 7.045], [3.594, 5.285, 13.09], [4.185, 4.53, 10.555], [2.14, 1.703, 5.921], [0.221, 8.369, 17.615], [4.665, 8.051, 11.408], [4.805, 9.402, 8.846], [7.857, 9.764, 5.977], [8.909, 3.354, 9.313], [3.06, 7.778, 11.577], [8.753, 5.523, 7.848], [1.642, 5.239, 5.435], [2.852, 1.473, 11.719], [5.622, 3.816, 6.17], [9.032, 7.354, 6.014], [8.516, 5.862, 6.284], [7.806, 0.668, 11.588], [4.952, 2.414, 6.519], [0.157, 0.147, 11.488], [9.152, 8.893, 6.442], [4.192, 6.049, 6.013], [2.104, 0.169, 5.369], [2.278, 7.878, 5.328], [9.487, 4.816, 5.423], [2.868, 1.778, 10.125], [0.725, 9.181, 11.839], [5.515, 5.344, 6.686], [2.284, 7.912, 8.41], [5.124, 9.285, 10.412], [2.138, 6.531, 7.588], [2.01, 1.713, 7.557], [8.948, 10.375, 9.045], [1.467, 7.85, 11.306], [0.303, 5.14, 11.22], [8.188, 3.702, 10.729], [3.814, 0.082, 8.437], [1.738, 9.137, 7.513], [0.111, 5.308, 9.628], [9.384, 4.385, 11.681], [5.433, 6.761, 10.778], [3.773, 0.253, 12.208], [5.108, 10.273, 13.047], [0.465, 4.179, 5.848], [3.65, 2.209, 5.571], [5.146, 8.637, 12.847], [6.412, 9.979, 23.323], [1.164, 2.968, 23.341], [6.696, 8.302, 19.289], [1.164, 9.973, 23.329], [3.608, 6.465, 23.39], [1.427, 8.208, 19.326], [5.036, 2.968, 21.849], [8.852, 2.972, 23.387], [6.412, 2.976, 23.317], [-0.209, 9.974, 21.857], [8.853, 6.475, 23.381], [0.426, 0.832, 17.79], [2.493, 9.989, 19.441], [5.297, 2.833, 19.592], [2.578, 3.437, 18.816], [4.224, 3.028, 17.512], [1.167, 4.727, 19.256], [1.164, 6.475, 23.339], [3.608, 2.963, 23.385], [-0.206, 2.974, 21.866], [4.131, 6.629, 18.033], [3.137, 3.696, 15.982], [9.177, 4.723, 21.571], [3.9, 9.906, 17.952], [1.2, 8.221, 21.377], [-0.043, 6.571, 19.682], [3.178, 1.323, 17.84], [8.18, 8.375, 17.815], [6.448, 8.222, 21.372], [9.205, 6.647, 17.967], [9.175, 8.224, 21.565], [2.516, 6.309, 19.277], [1.203, 4.726, 21.384], [7.706, 8.223, 22.954], [2.456, 1.216, 22.962], [6.614, 1.169, 19.204], [5.307, 6.563, 19.754], [6.45, 4.731, 21.368], [1.587, 1.456, 19.211], [3.607, 9.966, 23.387], [7.764, 6.466, 19.425], [8.853, 9.973, 23.38], [7.703, 1.223, 22.951], [6.447, 1.224, 21.365], [-0.046, 9.746, 19.797], [-0.581, 3.043, 16.472], [9.176, 1.226, 21.567], [3.92, 1.216, 21.566], [6.102, 2.874, 16.507], [9.362, 6.667, 15.838], [3.926, 4.719, 21.574], [2.456, 8.215, 22.963], [7.725, 2.948, 18.867], [6.671, 4.723, 19.238], [7.704, 4.723, 22.954], [9.375, 10.048, 18.162], [5.038, 9.969, 21.855], [0.201, 2.983, 19.758], [8.035, 0.999, 17.422], [5.311, 8.262, 17.798], [1.2, 1.228, 21.377], [3.924, 8.217, 21.572], [0.248, 9.74, 15.178], [6.413, 6.474, 23.333], [7.769, 2.286, 11.371], [-0.206, 6.474, 21.862], [5.042, 6.469, 21.86], [2.459, 4.716, 22.967], [2.785, 5.39, 14.92], [7.835, 10.098, 19.571], [5.245, 10.001, 19.722], [0.316, 5.268, 17.451], [-0.542, 4.897, 15.635], [0.827, 4.642, 14.412], [1.767, 7.192, 14.98], [1.492, 8.736, 15.991], [6.284, 5.306, 15.688], [5.593, 0.538, 17.445], [7.99, 4.928, 17.455], [2.736, 8.162, 17.702], [2.9, 9.946, 16.017], [8.059, 2.959, 16.804], [9.342, 2.579, 13.659], [8.326, 4.256, 14.967], [9.269, 0.425, 12.32], [5.081, 0.4, 14.507], [6.632, 0.519, 15.725], [5.152, 4.843, 17.923], [1.576, 1.53, 15.934], [7.308, 9.455, 15.344], [4.12, 6.259, 16.031], [9.055, 8.453, 14.498]]}, "run_times": ["melt and quench of 2 cells with the learned potential PET-MAD, 64 runs (164 atoms): 2,143 to 8,063 s each on 4 vCPUs (AMD EPYC, Intel Xeon).", "r²SCAN relaxation, 127 runs (164 atoms): 98 to 1,112 s each on 16 vCPUs (AMD EPYC, Intel Xeon).", "HSE06 single point, 3 runs (164 atoms): 463 to 929 s each on 16 vCPUs (AMD EPYC, Intel Xeon)."]}